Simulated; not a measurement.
{"film": "amorphous WO₃", "gas": "H₂O", "method": "Plane-wave PAW DFT in VASP 6.6.1, at Γ, in fixed periodic cells with one neutral molecule or atom of the gas. The learned potential PET-MAD-S 1.6, with D3, proposed the sites and paths, and chose the optimiser's steps. Any structure here was then relaxed on r²SCAN+rVV10's own forces, with a cutoff of 400 eV and VASP's standard PAW datasets for most non-metals. Those settings also gave the vibrations, and leave multiple bonds such as N₂'s about 1% too long. Energies are single points at those structures, with more accurate datasets and a cutoff of 600 eV, in r²SCAN+rVV10, rev-vdW-DF2, PBE0-D3(BJ) and r²SCAN. The last lacks long-range dispersion, and any of them may prefer another site or path than the first's. Spin is assumed to be absent. Energies have no zero-point or thermal term, unless they say so.", "cells": "The film is modelled by 6 periodic cells, with no surface, which were chosen from 7 for a low energy and a wide gap. First the learned potential PET-MAD-S 1.6 quenched them from the melt at a median of about 70 K/ps, with springs to keep hot anions from pairing. r²SCAN, in an earlier build of our DFT code, then aged each by keeping whichever of over 100 local disturbances lowered it, and r²SCAN+rVV10 relaxed it to zero stress. The cells that are wide enough to use are open ones, with large voids and many terminal O. This case tried 3 of them, with their atoms relaxed again in VASP.", "check_against_measurements": "This case has no verdict of its own. r²SCAN+rVV10's medians, with zero-point energy, were compared with measurements by marks that were set beforehand. Plain, melt-quenched amorphous SiO₂ passes, against silica glass. For He, Ne, H₂, O₂, Ar and N₂ the barriers to diffusion are off by 0.11 eV (14%) on average, and the permeabilities, at 200 to 1,000 °C, by a factor of 5. With Kr too, the permeabilities' activation energies are off by 0.16 eV (19%). Ar's barriers are too high, and O₂'s and N₂'s too low. SiO₂ of ordinary density that was built by bond switching is too open: its permeabilities are about 30 times too high, and their activation energies just miss their mark of 25%. A looser set of four barriers to diffusion, whose real films may differ from these cells, is off by 44%, and misses its mark of 35%. He's in amorphous ZrSiO₄ is within 1%, and water's is too low by under 10% in SiO₂ and by about a quarter in porous SiCOH, but H₂'s in hydrogenated carbon is six times too high. Against membranes that probably have pores or defects, with no mark, the activation energies of He and H₂ in SiC:H are six to eight times too high, and in the most methylated SiCOH, He's is about 20% too high and CO₂'s a third of the measured one. So a deposited film may pass a gas far more easily than these cells do.", "known_errors": "These are of the barrier to permeation in r²SCAN+rVV10, with percentages of the values' mean size. A case's cells scatter by 0.42 eV (37%) on average, as a standard deviation, so a median of five is itself rough. In cells of 22 films, nearly all of light elements, eight k-points or single points in a second code (our DFT code) each moved it by under 0.01 eV (under 1%) on average. Relaxing at the final settings moved it by 0.02 eV (1%), mostly through one cell that fell by a fifth. In the learned potential, eight copies of the cell with one molecule lowered it by 0.04 eV (3%) on average, and by up to 0.12 eV, in the 20 that converged. A harder search from another seed gave the same value, to 0.03 eV, in 24 of 28 cells, a lower one in two, a higher one in one, and no path in one. ", "film_alone": {"atoms_in_a_cell": {"O": 81, "W": 27}, "density_g_per_cm3": 4.88, "median_gap_at_Γ_eV": {"r²SCAN+rVV10": 2.69, "rev-vdW-DF2": 2.37, "PBE0-D3(BJ)": 4.42, "r²SCAN": 2.69}}, "definitions": "A cell's path is the lowest that was found on which the gas can go on without end, in any one direction, through the periodic film. A window is a narrow place between two voids, and a top is a maximum of the energy along a path. The barrier to permeation is the highest top's energy minus the free gas's, and is negative where the whole path lies below that. The barrier to diffusion is that top's energy minus the cell's lowest site's, for a gas that has come to equilibrium among the sites. The gas has to stay whole, with no new covalent bond, though it may bind to a metal's ion, and H₂O, NH₃, HF and H₂ to any cation. Nothing here includes pinholes, cracks, grain boundaries, pores wider than a cell or transport after a reaction, any of which can carry far more in a real film. The potential searched the windows, dropping any hop in which the gas reacts, and it alone shows that a path joins up. DFT converged those of its tops that could be the highest, and their rivals, and then relaxed to both sides of the highest. A ring is a loop of the film's bonds at that top. The gas is followed in straight lines from the top to the minima on both sides, and may cross the smallest ring well before or after the top, which counts only if that ring is still whole. A larger ring is also named if one was found around the gas at the top. A top's lowest vibration is taken for the one along the path, and is left out. The gas's vibrations are harmonic, with the film held. One whose force constant is negative or under 0.05 eV/Å² is listed as soft, and is raised to that wherever it's used. The film's strain energy is that of its atoms as they stand, with the gas taken away, minus the relaxed film's. Two of the film's atoms count as bonded up to 0.33 Å beyond their covalent radii's sum, but not a metal to a metal, Si or Ge, nor two cations that only share an edge. A bond is listed as broken or made only if their distance also changes by more than 0.5 Å.", "cells_with_a_value": 3, "doubts": ["Some of these results are doubtful; see the notes after them."], "median_barrier_to_permeation_eV": {"r²SCAN+rVV10": -0.32, "rev-vdW-DF2": -0.27, "PBE0-D3(BJ)": -0.3, "r²SCAN": -0.21}, "methods_with_dispersion_agree_on_that": {"on_the_sign": true, "spread_eV": 0.05, "as_a_percent_of_r²SCAN+rVV10's": 16}, "median_barrier_to_diffusion_eV": {"r²SCAN+rVV10": 1.12, "rev-vdW-DF2": 0.98, "PBE0-D3(BJ)": 1.0, "r²SCAN": 1.05}, "r²SCAN+rVV10's_medians_with_the_gas's_zero-point_energy_eV": {"permeation": -0.27, "diffusion": 1.06}, "rough_permeability": {"about": "By transition-state theory at each cell's highest top alone: (kT/h) × (q_top/q_gas) × exp(−E/kT) × L²/(3V) ÷ RT. E is the barrier to permeation with no zero-point energy, L the path's repeat and V the cell's volume. q_top is the partition function of the gas's vibrations there, less the lowest, and q_gas the free ideal gas's in a unit volume, both from the bottoms of their wells. Every method takes r²SCAN+rVV10's vibrations. For a dilute gas, the flux through a film is this times the difference in pressure, divided by the thickness. It leaves out other paths and tops, tunnelling, the film's own motion and any change in the film on heating. It's therefore uncertain by a power of ten at best, and by many where the barrier is high, the film is cold or the cells differ. At 25 °C the median cell's lowest site would be half full at about 1e-9 Pa, above which the gas isn't dilute and this may not hold.", "median_log10_of_mol_per_m_s_Pa": {"25 °C": {"r²SCAN+rVV10": -9.5, "rev-vdW-DF2": -10.3, "PBE0-D3(BJ)": -9.8, "r²SCAN": -11.3}, "200 °C": {"r²SCAN+rVV10": -11.1, "rev-vdW-DF2": -11.6, "PBE0-D3(BJ)": -11.3, "r²SCAN": -12.2}, "400 °C": {"r²SCAN+rVV10": -11.8, "rev-vdW-DF2": -12.2, "PBE0-D3(BJ)": -11.9, "r²SCAN": -12.6}}, "r²SCAN+rVV10's_in_each_cell": {"25 °C": [-12.0, -8.7, -9.5], "200 °C": [-13.0, -10.8, -11.1], "400 °C": [-13.5, -11.7, -11.8]}}, "by_cell": {"cell 1": {"search": "The potential tried 74 windows and relaxed 121 hops among 115 sites, in 77,346 force calls. The path repeats after 13.7 Å. DFT was run at 12 of its 18 tops, and at 4 of rival paths.", "highest_top": {"energy_above_the_free_gas_eV": {"r²SCAN+rVV10": -0.24, "rev-vdW-DF2": -0.15, "PBE0-D3(BJ)": -0.04, "r²SCAN": -0.11}, "r²SCAN+rVV10": {"it_is": "a structure that was relaxed across the path, where the energy was still rising", "zero-point_energy_above_the_free_gas's_eV": 0.08, "gas's_wavenumbers_per_cm": [130, 150, 180, 480, 550, 1600, 3700, 3820], "gas's_bonds_Å": [0.97, 0.972], "nearest_contacts_Å": "O···O 2.51, O···W 2.57, O···O 2.64, O···O 2.66, H···O 3.37, H···O 3.44", "gas's_Bader_charge": 0.08, "from_its_centre_to_the_untouched_film's_nearest_atom_Å": 2.33, "film's_largest_move_Å": "O 0.29", "film's_strain_energy_eV": 0.38, "film's_bonds_changed": "none", "gas's_atoms_from_its_centre_Å": "O 0.05 0.04 -0.01; H -0.80 0.08 -0.47; H -0.04 -0.65 0.67", "film's_atoms_within_4_Å_of_that_centre": "O 1.84 0.95 1.50; W 0.61 2.31 1.03; O -1.01 2.01 1.42; O 0.90 2.39 -0.85; O 1.97 0.12 -3.29; O 3.01 -1.67 1.88; W 3.46 0.10 1.88"}}, "barrier_to_diffusion_eV": {"r²SCAN+rVV10": 1.17, "rev-vdW-DF2": 1.13, "PBE0-D3(BJ)": 1.3, "r²SCAN": 1.14}}, "cell 2": {"search": "The potential tried 74 windows and relaxed 81 hops among 101 sites, in 58,569 force calls. The path repeats after 11.4 Å. DFT was run at 6 of its 10 tops, and at 10 of rival paths.", "highest_top": {"energy_above_the_free_gas_eV": {"r²SCAN+rVV10": -0.4, "rev-vdW-DF2": -0.36, "PBE0-D3(BJ)": -0.4, "r²SCAN": -0.29}, "r²SCAN+rVV10": {"it_is": "a structure that was relaxed across the path, where the energy was still rising", "zero-point_energy_above_the_free_gas's_eV": 0.06, "gas's_wavenumbers_per_cm": [60, 120, 250, 280, 400, 1630, 3730, 3840], "gas's_bonds_Å": [0.967, 0.969], "nearest_contacts_Å": "H···O 1.98, H···O 2.55, O···O 2.92, H···O 3.43, H···W 3.64, H···O 3.75", "gas's_Bader_charge": 0.01, "from_its_centre_to_the_untouched_film's_nearest_atom_Å": 2.85, "film's_largest_move_Å": "W 0.49", "film's_strain_energy_eV": 0.02, "film's_bonds_changed": {"made": {"W–O": 1}}, "gas's_atoms_from_its_centre_Å": "O 0.06 -0.01 0.02; H -0.64 -0.68 -0.01; H -0.36 0.79 -0.33", "film's_atoms_within_4_Å_of_that_centre": "O -1.02 2.28 -1.45; O 2.10 -1.72 -1.17; O -2.36 -1.62 -1.64; O 1.66 0.36 -3.07; W 2.03 -1.45 -3.05"}}, "barrier_to_diffusion_eV": {"r²SCAN+rVV10": 1.12, "rev-vdW-DF2": 0.98, "PBE0-D3(BJ)": 0.97, "r²SCAN": 1.05}}, "cell 3": {"search": "The potential tried 67 windows and relaxed 129 hops among 93 sites, in 74,244 force calls. The path repeats after 12.8 Å. DFT was run at 10 of its 15 tops, and at 6 of rival paths.", "highest_top": {"energy_above_the_free_gas_eV": {"r²SCAN+rVV10": -0.32, "rev-vdW-DF2": -0.27, "PBE0-D3(BJ)": -0.3, "r²SCAN": -0.21}, "r²SCAN+rVV10": {"it_is": "the highest of a few structures that were relaxed across the path, as no saddle converged near the proposed one", "zero-point_energy_above_the_free_gas's_eV": 0.05, "gas's_wavenumbers_per_cm": [60, 110, 130, 230, 320, 1610, 3760, 3870], "gas's_bonds_Å": [0.965, 0.968], "nearest_contacts_Å": "H···O 2.34, H···O 2.47, H···O 2.81, H···O 3.14, O···O 3.19, H···W 3.59", "gas's_Bader_charge": 0.0, "from_its_centre_to_the_untouched_film's_nearest_atom_Å": 2.86, "film's_largest_move_Å": "O 0.07", "film's_strain_energy_eV": 0.02, "film's_bonds_changed": "none", "gas's_atoms_from_its_centre_Å": "O -0.04 -0.05 0.01; H 0.13 0.46 -0.79; H 0.57 0.30 0.67", "film's_atoms_within_4_Å_of_that_centre": "O 0.19 -1.10 2.66; O -1.56 -0.86 -2.60; O -0.20 -3.18 0.63; O 1.54 1.03 2.67; W -0.41 -2.79 2.48; O 1.19 -0.66 -3.53; O -3.65 -0.68 -0.82"}}, "barrier_to_diffusion_eV": {"r²SCAN+rVV10": 1.08, "rev-vdW-DF2": 0.96, "PBE0-D3(BJ)": 1.0, "r²SCAN": 1.04}, "the_step_across_that_top_in_r²SCAN+rVV10": {"gas's_move_Å": 4.1, "film's_largest_move_Å": 0.5, "smallest_ring_found_that_the_gas_passes_through": "W₁₃O₁₃", "top_above_the_minima_on_its_two_sides,_at_the_relaxations'_settings_eV": [0.8, 0.16]}}}, "notes_on_the_results": {"doubts": ["The relaxations from the two sides of cell 1's highest top ended in about the same place, so DFT hasn't shown what it joins.", "At cell 1's highest top, no saddle was accepted, and the energy was still rising along the proposed direction, so that value could be too low or too high.", "In cell 1, r²SCAN+rVV10 confirmed no saddle at 1 of the path's tops, and slid well aside and below the proposal there, so the value may be too low.", "The search in cell 1 stopped at its limit, so a lower path is more likely to have been missed there.", "At cell 1's lowest site, the film's relaxation with the gas taken out failed, so that energy may include a settling of the film's own.", "The relaxations from the two sides of cell 2's highest top ended in about the same place, so DFT hasn't shown what it joins.", "At cell 2's highest top, the film has settled 0.07 eV below its first form, even with the gas taken out, so that energy counts from the settled film.", "At cell 2's highest top, no saddle was accepted, and the energy was still rising along the proposed direction, so that value could be too low or too high.", "The search in cell 2 stopped at its limit, so a lower path is more likely to have been missed there.", "At cell 2's lowest site, the film has settled 0.08 eV below its first form, even with the gas taken out, so that energy counts from the settled film.", "The search in cell 3 stopped at its limit, so a lower path is more likely to have been missed there."]}, "run_times": ["r²SCAN+rVV10 relaxation and vibrations of the free gas, in VASP (3 atoms): 507 s on 16 vCPUs (Intel Xeon).", "single points in r²SCAN+rVV10, then rev-vdW-DF2, then r²SCAN, then PBE0-D3(BJ), in VASP, 12 runs (3 to 111 atoms): 158 to 10,177 s each on 16 vCPUs (AMD EPYC, Intel Xeon).", "r²SCAN+rVV10 relaxation of the film alone, in VASP, 6 runs (108 atoms): 935 to 7,845 s each on 16 vCPUs (AMD EPYC, Intel Xeon).", "the search for sites and paths with the learned potential PET-MAD-S 1.6, 3 runs (111 atoms): 6,969 to 9,130 s each on 16 vCPUs (AMD EPYC, Intel Xeon).", "r²SCAN+rVV10 relaxation of the gas at a site, in VASP, 10 runs (111 atoms): 747 to 3,260 s each on 16 vCPUs (AMD EPYC, Intel Xeon).", "r²SCAN+rVV10 search for the saddle at a top, in VASP, 46 runs (111 atoms): 896 to 22,117 s each on 16 vCPUs (AMD EPYC, Intel Xeon).", "r²SCAN+rVV10 relaxations from both sides of the highest top, in VASP, 3 runs (111 atoms): 3,123 to 10,348 s each on 16 vCPUs (AMD EPYC).", "a relaxation of the film alone, in VASP, with no result: 5,628 s on 16 vCPUs (AMD EPYC).", "single points in r²SCAN+rVV10, in VASP, 6 runs (108 atoms): 751 to 1,618 s each on 16 vCPUs (AMD EPYC).", "r²SCAN+rVV10 vibrations of the gas in the held film, in VASP, 6 runs (111 atoms): 2,603 to 3,087 s each on 16 vCPUs (AMD EPYC, Intel Xeon).", "a search for the saddle at a top, in VASP, with no result as it passed its time limit, 2 runs: 28,804 s each on 16 vCPUs (AMD EPYC).", "r²SCAN+rVV10 search for the saddle at a top, in VASP, 2 runs (111 atoms): 8,690 to 25,329 s each on 32 vCPUs (AMD EPYC, Intel Xeon)."]}